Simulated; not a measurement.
{"material": "ZrMo₂ on Ge(111)", "family": "metallic compounds on silicon and germanium", "design": {"semiconductor": "Ge", "face": "(111)", "contact": "ZrMo2"}, "name": "ZrMo₂ on Ge(111)", "semiconductor": "Ge", "semiconductor_face": "(111)", "contact": "ZrMo2", "contact_structure": "relaxed from COD 1522745", "contact_space_group": "Fd-3m", "spin": "none, so any magnetic order is left out", "terminating_element": null, "segregated_element": null, "method": "Periodic cells of alternating semiconductor and contact, each with two interfaces and its own orientation of the contact, which takes the strain. The learned potential PET-MAD chose each cell's endings and arrangement. Our DFT code then relaxed all but the semiconductor's middle in r²SCAN (PAW, 480 eV). A barrier joins r²SCAN's Fermi level to the bulk's HSE06 band edges through the electrostatic potential in that middle, with spin–orbit coupling in the valence edge. It and the interface energy are means of the cell's two interfaces. The interface energy is against the bulk semiconductor and the strained contact, whose strain energy is the learned potential's, at the chemical potentials given, which are in the middle of any range that is left free, and against the pure element for any added atoms. That with no reservoir has each cell at the potentials that favour it least, of those that the two crystals allow. A relaxation has settled once its forces are under 0.12 eV/Å and the next step promises under 0.03 eV, or once they are under 0.35 eV/Å and two steps have gained under 0.03 eV.", "check_against_measurements": {"summary": "This method failed its comparison with measurements on such contacts. Against published barriers of 12 compound contacts on Si and Ge, half of them sputtered nitrides and most with one reading, it was 0.30 eV off (root mean square). The difference between two contacts was 0.36 eV off, which is worse than the 0.26 eV of predicting none, and had the right sign in only 7 of 18 pairs that differ by 0.2 eV or more. Three of the nitrides, including the worst miss, had an amorphous layer at the interface, which the calculation lacks, but it fails without them too. SiGe and interface energies are unchecked. So these values are this method's, and aren't known to be a real contact's.", "properties": {}}, "known_limit": "In the comparison with measurements, six of the seven contacts on Ge whose electron barriers were calculated under 0.35 eV measure 0.49 to 0.60 eV. So a low calculated electron barrier on Ge, or a high one for holes, is probably not a real contact's.", "notes": ["every interface is clean and at 0 K; the search lets the outer 3 to 4 Å of each crystal mix, which for a reactive metal can take up most or all of the contact, as that may be only 11 Å thick", "the search is short and can miss the lowest arrangement, and the barriers have no image lowering or band bending", "the k-mesh is shifted to leave out the zone's centre, so states at a band's very edge aren't sampled; a negative barrier means that the Fermi level lies in the band, and its size is rough", "VASP supplied the band edges' small steps from the k-mesh to the true extrema, and the spin–orbit shift"], "caution": "Some of these results are doubtful; see the notes after them.", "electron_barrier_eV": 0.48, "hole_barrier_eV": 0.18, "hse06_band_gap_eV": 0.65, "interface_energy_J_per_m2": 0.04, "interface_energy_with_no_reservoir_J_per_m2": 0.13, "values_are": "means over the cells", "cells_without_a_result": 0, "barrier_standard_error_eV": 0.1, "barrier_standard_error_is": "from the 0.14 eV by which such a contact's cells usually scatter", "chemical_potentials_against_the_elements_eV": {"Ge": 0.0, "Zr": -0.2, "Mo": -0.1}, "cells": [{"contact_face": "(111)", "contact_strains_percent": [-1.1, -1.1], "area_angstrom2": 97.6, "formula": "Ge98Mo44Zr26", "electron_barrier_eV": 0.51, "hole_barrier_eV": 0.14, "interface_energy_J_per_m2": -0.0, "depth_of_the_deepest_atom_whose_bonding_differs_from_the_bulks_angstrom": 4.1, "k_mesh": [4, 4, 1], "largest_force_eV_per_angstrom": 0.063, "relaxation_settled": true, "thickest_mixed_layer_angstrom": 0.5, "contact_atoms": 70, "contact_atoms_over_3.6_angstrom_from_the_semiconductors": 36, "structure_from_the_learned_potential": {"lattice_angstrom": [[-2.007, 10.427, 0.0], [-8.027, -6.951, 0.0], [-0.939, -3.061, 35.212]], "species": ["Mo", "Mo", "Mo", "Mo", "Mo", "Mo", "Mo", "Mo", "Mo", "Mo", "Mo", "Mo", "Zr", "Zr", "Zr", "Zr", "Ge", "Ge", "Ge", "Ge", "Ge", "Ge", "Ge", "Zr", "Ge", "Ge", "Ge", "Ge", "Ge", "Ge", "Ge", "Ge", "Ge", "Ge", "Ge", "Ge", "Ge", "Ge", "Ge", "Ge", "Ge", "Ge", "Ge", "Ge", "Ge", "Ge", "Ge", "Ge", "Ge", "Ge", "Ge", "Ge", "Ge", "Ge", "Ge", "Ge", "Ge", "Ge", "Ge", "Ge", "Ge", "Ge", "Ge", "Ge", "Ge", "Ge", "Ge", "Ge", "Ge", "Ge", "Ge", "Ge", "Ge", "Ge", "Ge", "Ge", "Ge", "Ge", "Ge", "Ge", "Ge", "Ge", "Ge", "Ge", "Ge", "Ge", "Ge", "Ge", "Ge", "Ge", "Ge", "Ge", "Ge", "Ge", "Ge", "Ge", "Ge", "Ge", "Ge", "Ge", "Ge", "Ge", "Ge", "Ge", "Ge", "Ge", "Ge", "Ge", "Zr", "Ge", "Ge", "Ge", "Ge", "Ge", "Ge", "Ge", "Zr", "Zr", "Zr", "Zr", "Mo", "Mo", "Mo", "Mo", "Mo", "Mo", "Mo", "Mo", "Mo", "Mo", "Mo", "Mo", "Zr", "Zr", "Zr", "Zr", "Mo", "Mo", "Mo", "Mo", "Zr", "Zr", "Zr", "Zr", "Mo", "Mo", "Mo", "Mo", "Mo", "Mo", "Mo", "Mo", "Mo", "Mo", "Mo", "Mo", "Zr", "Zr", "Zr", "Zr", "Mo", "Mo", "Mo", "Mo", "Zr", "Zr", "Zr", "Zr"], "cartesian_positions_angstrom": [[-7.028, 3.462, -13.195], [-7.455, -6.141, -13.186], [-5.526, -4.439, -13.19], [-3.008, 6.916, -13.179], [-8.481, -0.928, -13.181], [-2.509, 4.259, -13.178], [-6.001, -1.823, -13.17], [-3.475, -2.67, -13.154], [-4.52, 2.561, -13.161], [-6.517, 0.788, -13.145], [-1.997, 1.694, -13.131], [-1.469, -0.921, -13.136], [-4.01, -0.053, -11.476], [-9.022, 1.579, -11.455], [-8.091, -3.464, -11.457], [-4.91, 5.172, -11.462], [-0.762, 0.616, -10.977], [-6.201, 2.387, -10.989], [-4.022, 8.069, -10.974], [-5.01, -3.162, -10.989], [-3.047, 2.818, -10.97], [-6.956, -0.681, -10.978], [-1.989, 5.741, -10.982], [-8.004, 4.598, -10.571], [-7.946, 0.068, -8.754], [-1.972, 3.363, -8.74], [-4.104, 7.0, -8.704], [-5.933, 3.448, -8.686], [-6.029, -3.409, -8.679], [-4.013, 0.003, -8.7], [-2.07, 10.383, -8.647], [-3.928, 4.644, -7.861], [-8.062, -2.26, -7.854], [-2.019, 8.049, -7.842], [-8.016, 4.634, -7.785], [-5.968, 1.15, -7.75], [-4.039, -2.261, -7.745], [-2.046, 1.118, -7.737], [-8.027, -2.317, -5.325], [-2.007, 8.11, -5.325], [-6.02, 1.158, -5.325], [-8.027, 4.634, -5.325], [-2.007, 1.158, -5.325], [-4.013, 4.634, -5.325], [-4.013, -2.317, -5.325], [-6.02, -1.158, -4.506], [-8.027, 2.317, -4.506], [-4.013, 2.317, -4.506], [-6.02, 5.793, -4.506], [-8.027, -4.634, -4.506], [-2.007, 5.793, -4.506], [-2.007, -1.158, -4.506], [-6.02, -1.158, -2.048], [-8.027, 2.317, -2.048], [-4.013, 2.317, -2.048], [-6.02, 5.793, -2.048], [-8.027, -4.634, -2.048], [-2.007, 5.793, -2.048], [-2.007, -1.158, -2.048], [-4.013, 0.0, -1.229], [-6.02, 3.476, -1.229], [-2.007, 3.476, -1.229], [-4.013, 6.951, -1.229], [-6.02, -3.476, -1.229], [-8.027, 0.0, -1.229], [-2.007, 10.427, -1.229], [-4.013, 0.0, 1.229], [-6.02, 3.476, 1.229], [-2.007, 3.476, 1.229], [-4.013, 6.951, 1.229], [-6.02, -3.476, 1.229], [-8.027, 0.0, 1.229], [0.0, 0.0, 1.229], [-2.007, 1.158, 2.048], [-4.013, 4.634, 2.048], [-8.027, -2.317, 2.048], [-2.007, 8.11, 2.048], [-4.013, -2.317, 2.048], [-6.02, 1.158, 2.048], [-8.027, 4.634, 2.048], [-2.007, 1.158, 4.506], [-4.013, 4.634, 4.506], [-8.027, -2.317, 4.506], [-2.007, 8.11, 4.506], [-4.013, -2.317, 4.506], [-6.02, 1.158, 4.506], [-8.027, 4.634, 4.506], [-8.027, -4.634, 5.325], [-2.007, 5.793, 5.325], [-6.02, -1.158, 5.325], [-8.027, 2.317, 5.325], [-2.007, -1.158, 5.325], [-4.013, 2.317, 5.325], [-6.02, 5.793, 5.325], [-5.919, 5.76, 7.764], [-2.008, 5.791, 7.771], [-1.983, -1.143, 7.759], [-5.993, -1.19, 7.775], [-4.132, 2.359, 7.804], [-8.034, -4.541, 7.818], [-8.089, 2.271, 7.841], [-4.0, 0.004, 8.546], [-0.054, 0.095, 8.641], [-5.871, -3.489, 8.647], [-2.1, 3.406, 8.733], [-4.014, 7.019, 8.763], [-7.952, -0.047, 8.782], [-6.153, 3.471, 8.828], [-1.963, 5.668, 10.526], [-4.982, -3.15, 10.971], [-4.702, 4.921, 11.0], [-5.88, 2.012, 10.993], [-8.056, -3.353, 11.033], [-0.841, 0.297, 10.992], [-9.137, 1.442, 11.032], [-3.947, -0.164, 11.004], [-7.874, 4.331, 11.478], [-6.957, -0.72, 11.532], [-2.866, 2.685, 11.539], [-3.999, 7.875, 11.551], [-0.368, 1.858, 13.092], [-5.926, 6.093, 13.118], [-7.472, 1.814, 13.149], [-6.462, -3.403, 13.174], [-5.405, 3.541, 13.182], [-4.456, -1.654, 13.166], [-2.422, 0.073, 13.173], [-1.428, 7.04, 13.243], [-1.914, 9.622, 13.233], [-3.427, 5.292, 13.247], [-0.932, 4.456, 13.269], [-4.897, 0.934, 13.243], [-2.905, 2.664, 14.838], [-6.926, -0.781, 14.841], [-3.956, 7.901, 14.837], [-7.933, 4.42, 14.795], [-4.929, -3.117, 15.41], [-0.913, 0.373, 15.415], [-5.936, 2.103, 15.43], [-1.924, 5.576, 15.472], [-3.924, -0.219, 15.951], [-7.929, -3.695, 15.954], [-4.934, 4.995, 15.955], [-8.947, 1.526, 15.964], [-3.43, -2.829, 17.62], [-7.436, -6.3, 17.604], [-4.423, 2.386, 17.624], [-8.433, -1.089, 17.633], [-5.929, -1.959, 17.622], [-1.91, 1.51, 17.609], [-6.935, 3.26, 17.607], [-2.928, 6.732, 17.63], [-5.43, -4.562, 17.609], [-1.425, -1.093, 17.626], [-6.433, 0.652, 17.619], [-2.421, 4.12, 17.636], [-3.928, -0.227, 19.28], [-7.931, -3.697, 19.277], [-4.936, 4.998, 19.284], [-8.944, 1.52, 19.262], [-7.945, 4.417, 19.806], [-3.933, 7.881, 19.827], [-6.931, -0.801, 19.819], [-2.923, 2.672, 19.803], [-4.929, -3.118, 20.42], [-0.929, 0.356, 20.4], [-5.931, 2.105, 20.398], [-1.917, 5.563, 20.409]]}, "structure_relaxed_in_r2scan": {"lattice_angstrom": [[-2.007, 10.427, 0.0], [-8.027, -6.951, 0.0], [-0.932, -3.05, 35.234]], "species": ["Mo", "Mo", "Mo", "Mo", "Mo", "Mo", "Mo", "Mo", "Mo", "Mo", "Mo", "Mo", "Zr", "Zr", "Zr", "Zr", "Ge", "Ge", "Ge", "Ge", "Ge", "Ge", "Ge", "Zr", "Ge", "Ge", "Ge", "Ge", "Ge", "Ge", "Ge", "Ge", "Ge", "Ge", "Ge", "Ge", "Ge", "Ge", "Ge", "Ge", "Ge", "Ge", "Ge", "Ge", "Ge", "Ge", "Ge", "Ge", "Ge", "Ge", "Ge", "Ge", "Ge", "Ge", "Ge", "Ge", "Ge", "Ge", "Ge", "Ge", "Ge", "Ge", "Ge", "Ge", "Ge", "Ge", "Ge", "Ge", "Ge", "Ge", "Ge", "Ge", "Ge", "Ge", "Ge", "Ge", "Ge", "Ge", "Ge", "Ge", "Ge", "Ge", "Ge", "Ge", "Ge", "Ge", "Ge", "Ge", "Ge", "Ge", "Ge", "Ge", "Ge", "Ge", "Ge", "Ge", "Ge", "Ge", "Ge", "Ge", "Ge", "Ge", "Ge", "Ge", "Ge", "Ge", "Ge", "Ge", "Zr", "Ge", "Ge", "Ge", "Ge", "Ge", "Ge", "Ge", "Zr", "Zr", "Zr", "Zr", "Mo", "Mo", "Mo", "Mo", "Mo", "Mo", "Mo", "Mo", "Mo", "Mo", "Mo", "Mo", "Zr", "Zr", "Zr", "Zr", "Mo", "Mo", "Mo", "Mo", "Zr", "Zr", "Zr", "Zr", "Mo", "Mo", "Mo", "Mo", "Mo", "Mo", "Mo", "Mo", "Mo", "Mo", "Mo", "Mo", "Zr", "Zr", "Zr", "Zr", "Mo", "Mo", "Mo", "Mo", "Zr", "Zr", "Zr", "Zr"], "cartesian_positions_angstrom": [[-7.036, 3.467, -13.194], [-7.463, -6.124, -13.195], [-5.528, -4.438, -13.204], [-2.999, 6.939, -13.235], [-8.482, -0.926, -13.225], [-2.515, 4.278, -13.241], [-5.989, -1.814, -13.164], [-3.48, -2.647, -13.168], [-4.538, 2.573, -13.174], [-6.528, 0.804, -13.168], [-2.006, 1.711, -13.159], [-1.465, -0.893, -13.161], [-4.003, -0.032, -11.544], [-9.026, 1.621, -11.513], [-8.05, -3.469, -11.523], [-4.95, 5.183, -11.527], [-0.752, 0.653, -11.004], [-6.217, 2.416, -11.008], [-3.961, 8.024, -11.024], [-5.018, -3.192, -11.019], [-3.002, 2.911, -11.024], [-7.044, -0.654, -11.02], [-1.996, 5.745, -11.05], [-8.014, 4.602, -10.577], [-7.978, 0.051, -8.739], [-1.988, 3.393, -8.726], [-4.089, 6.969, -8.708], [-5.966, 3.461, -8.674], [-6.042, -3.438, -8.678], [-4.018, 0.001, -8.737], [-2.045, 10.387, -8.653], [-3.954, 4.633, -7.833], [-8.063, -2.276, -7.834], [-2.024, 8.052, -7.828], [-8.023, 4.627, -7.766], [-5.971, 1.146, -7.762], [-4.04, -2.27, -7.761], [-2.044, 1.113, -7.754], [-8.027, -2.317, -5.325], [-2.007, 8.11, -5.325], [-6.02, 1.158, -5.325], [-8.027, 4.634, -5.325], [-2.007, 1.158, -5.325], [-4.013, 4.634, -5.325], [-4.013, -2.317, -5.325], [-6.02, -1.158, -4.506], [-8.027, 2.317, -4.506], [-4.013, 2.317, -4.506], [-6.02, 5.793, -4.506], [-8.027, -4.634, -4.506], [-2.007, 5.793, -4.506], [-2.007, -1.158, -4.506], [-6.02, -1.158, -2.048], [-8.027, 2.317, -2.048], [-4.013, 2.317, -2.048], [-6.02, 5.793, -2.048], [-8.027, -4.634, -2.048], [-2.007, 5.793, -2.048], [-2.007, -1.158, -2.048], [-4.013, 0.0, -1.229], [-6.02, 3.476, -1.229], [-2.007, 3.476, -1.229], [-4.013, 6.951, -1.229], [-6.02, -3.476, -1.229], [-8.027, 0.0, -1.229], [-2.007, 10.427, -1.229], [-4.013, 0.0, 1.229], [-6.02, 3.476, 1.229], [-2.007, 3.476, 1.229], [-4.013, 6.951, 1.229], [-6.02, -3.476, 1.229], [-8.027, 0.0, 1.229], [0.0, 0.0, 1.229], [-2.007, 1.158, 2.048], [-4.013, 4.634, 2.048], [-8.027, -2.317, 2.048], [-2.007, 8.11, 2.048], [-4.013, -2.317, 2.048], [-6.02, 1.158, 2.048], [-8.027, 4.634, 2.048], [-2.007, 1.158, 4.506], [-4.013, 4.634, 4.506], [-8.027, -2.317, 4.506], [-2.007, 8.11, 4.506], [-4.013, -2.317, 4.506], [-6.02, 1.158, 4.506], [-8.027, 4.634, 4.506], [-8.027, -4.634, 5.325], [-2.007, 5.793, 5.325], [-6.02, -1.158, 5.325], [-8.027, 2.317, 5.325], [-2.007, -1.158, 5.325], [-4.013, 2.317, 5.325], [-6.02, 5.793, 5.325], [-5.943, 5.738, 7.776], [-1.997, 5.759, 7.767], [-1.978, -1.208, 7.78], [-6.016, -1.198, 7.79], [-4.046, 2.318, 7.799], [-8.019, -4.597, 7.793], [-8.052, 2.259, 7.818], [-3.991, -0.032, 8.546], [-0.024, 0.044, 8.635], [-5.911, -3.517, 8.66], [-2.013, 3.398, 8.759], [-4.014, 6.927, 8.799], [-7.98, -0.038, 8.794], [-6.064, 3.417, 8.76], [-1.971, 5.674, 10.543], [-4.927, -3.119, 10.984], [-4.763, 4.915, 11.016], [-5.89, 2.08, 11.019], [-8.024, -3.377, 11.021], [-0.861, 0.335, 10.996], [-9.141, 1.44, 11.026], [-4.006, -0.071, 11.015], [-7.897, 4.394, 11.489], [-6.98, -0.718, 11.555], [-2.881, 2.711, 11.56], [-3.982, 7.902, 11.567], [-0.4, 1.869, 13.111], [-5.942, 6.159, 13.145], [-7.474, 1.837, 13.152], [-6.45, -3.382, 13.167], [-5.427, 3.58, 13.203], [-4.452, -1.625, 13.174], [-2.441, 0.101, 13.18], [-1.45, 7.047, 13.22], [-1.922, 9.656, 13.206], [-3.418, 5.316, 13.22], [-0.942, 4.482, 13.227], [-4.928, 0.958, 13.256], [-2.91, 2.692, 14.835], [-6.951, -0.766, 14.836], [-3.958, 7.92, 14.836], [-7.947, 4.44, 14.796], [-4.944, -3.094, 15.397], [-0.926, 0.382, 15.389], [-5.939, 2.126, 15.42], [-1.929, 5.594, 15.456], [-3.938, -0.192, 15.947], [-7.937, -3.675, 15.945], [-4.939, 5.031, 15.952], [-8.957, 1.544, 15.954], [-3.433, -2.806, 17.631], [-7.442, -6.284, 17.611], [-4.436, 2.407, 17.616], [-8.447, -1.07, 17.637], [-5.931, -1.941, 17.619], [-1.917, 1.533, 17.613], [-6.944, 3.275, 17.607], [-2.933, 6.761, 17.64], [-5.437, -4.546, 17.614], [-1.424, -1.061, 17.625], [-6.448, 0.667, 17.628], [-2.423, 4.142, 17.638], [-3.934, -0.216, 19.3], [-7.929, -3.684, 19.298], [-4.945, 5.019, 19.3], [-8.95, 1.532, 19.273], [-7.94, 4.438, 19.833], [-3.934, 7.905, 19.844], [-6.934, -0.78, 19.837], [-2.93, 2.693, 19.803], [-4.931, -3.09, 20.442], [-0.921, 0.371, 20.409], [-5.94, 2.13, 20.406], [-1.91, 5.586, 20.417]]}}, {"contact_face": "(111)", "contact_strains_percent": [-1.1, -1.1], "area_angstrom2": 97.6, "formula": "Ge102Mo47Zr30", "electron_barrier_eV": 0.44, "hole_barrier_eV": 0.21, "interface_energy_J_per_m2": 0.09, "depth_of_the_deepest_atom_whose_bonding_differs_from_the_bulks_angstrom": 4.1, "k_mesh": [4, 4, 1], "largest_force_eV_per_angstrom": 0.084, "relaxation_settled": true, "thickest_mixed_layer_angstrom": 2.8, "contact_atoms": 77, "contact_atoms_over_3.6_angstrom_from_the_semiconductors": 44, "structure_from_the_learned_potential": {"lattice_angstrom": [[-2.007, 10.427, 0.0], [-8.027, -6.951, 0.0], [-1.957, -1.455, 37.476]], "species": ["Mo", "Mo", "Mo", "Mo", "Mo", "Mo", "Mo", "Mo", "Mo", "Mo", "Mo", "Mo", "Ge", "Zr", "Zr", "Zr", "Ge", "Ge", "Ge", "Ge", "Ge", "Ge", "Zr", "Zr", "Ge", "Ge", "Ge", "Ge", "Ge", "Ge", "Ge", "Ge", "Ge", "Ge", "Ge", "Ge", "Ge", "Ge", "Ge", "Ge", "Ge", "Ge", "Ge", "Ge", "Ge", "Ge", "Ge", "Ge", "Ge", "Ge", "Ge", "Ge", "Ge", "Ge", "Ge", "Ge", "Ge", "Ge", "Ge", "Ge", "Ge", "Ge", "Ge", "Ge", "Ge", "Ge", "Ge", "Ge", "Ge", "Ge", "Ge", "Ge", "Ge", "Ge", "Ge", "Ge", "Ge", "Ge", "Ge", "Ge", "Ge", "Ge", "Ge", "Ge", "Ge", "Ge", "Ge", "Ge", "Ge", "Ge", "Ge", "Ge", "Ge", "Ge", "Ge", "Ge", "Ge", "Ge", "Ge", "Ge", "Ge", "Ge", "Ge", "Ge", "Ge", "Ge", "Ge", "Ge", "Zr", "Ge", "Ge", "Ge", "Ge", "Ge", "Ge", "Ge", "Ge", "Ge", "Ge", "Zr", "Zr", "Zr", "Zr", "Ge", "Mo", "Mo", "Mo", "Zr", "Zr", "Zr", "Zr", "Mo", "Mo", "Mo", "Mo", "Mo", "Mo", "Mo", "Mo", "Mo", "Mo", "Mo", "Mo", "Zr", "Zr", "Zr", "Zr", "Mo", "Mo", "Mo", "Mo", "Zr", "Zr", "Zr", "Zr", "Mo", "Mo", "Mo", "Mo", "Mo", "Mo", "Mo", "Mo", "Mo", "Mo", "Mo", "Mo", "Zr", "Zr", "Zr", "Zr", "Mo", "Mo", "Mo", "Mo", "Zr", "Zr", "Zr", "Zr"], "cartesian_positions_angstrom": [[-3.5, -1.856, -13.28], [-7.577, -5.289, -13.32], [-2.054, 2.52, -13.364], [-5.027, 6.018, -13.2], [-8.074, -2.705, -13.301], [-7.089, 4.237, -13.294], [-9.066, 2.564, -13.301], [-2.997, 7.731, -13.26], [-8.573, -0.118, -13.254], [-6.116, -0.963, -13.149], [-4.6, 3.328, -13.129], [-4.112, 0.778, -13.168], [-6.671, 1.638, -12.055], [-1.567, -0.055, -11.654], [-5.517, -3.572, -11.583], [-2.619, 5.028, -11.59], [-6.714, -6.335, -11.104], [-4.296, 7.552, -11.04], [-4.465, -0.838, -11.033], [-3.196, 2.225, -11.115], [-7.866, -1.397, -11.053], [-5.725, 4.583, -11.03], [-8.517, -4.134, -10.594], [-9.211, 1.278, -10.676], [-6.07, 3.54, -8.76], [-4.081, 7.02, -8.636], [-0.072, 0.039, -8.793], [-6.042, -3.543, -8.753], [-4.074, -0.076, -8.7], [-7.914, -0.114, -8.668], [-2.112, 3.692, -8.605], [-2.019, 8.111, -7.799], [-8.08, 4.619, -7.792], [-5.997, 1.196, -7.859], [-4.11, -2.328, -7.754], [-4.14, 4.705, -7.772], [-2.097, 1.228, -7.885], [-7.994, -2.364, -7.732], [-8.027, -2.317, -5.325], [-2.007, 8.11, -5.325], [-6.02, 1.158, -5.325], [-8.027, 4.634, -5.325], [-2.007, 1.158, -5.325], [-4.013, 4.634, -5.325], [-4.013, -2.317, -5.325], [-6.02, -1.158, -4.506], [-8.027, 2.317, -4.506], [-4.013, 2.317, -4.506], [-6.02, 5.793, -4.506], [-8.027, -4.634, -4.506], [-2.007, 5.793, -4.506], [-2.007, -1.158, -4.506], [-6.02, -1.158, -2.048], [-8.027, 2.317, -2.048], [-4.013, 2.317, -2.048], [-6.02, 5.793, -2.048], [-8.027, -4.634, -2.048], [-2.007, 5.793, -2.048], [-2.007, -1.158, -2.048], [-4.013, 0.0, -1.229], [-6.02, 3.476, -1.229], [-2.007, 3.476, -1.229], [-4.013, 6.951, -1.229], [-6.02, -3.476, -1.229], [-8.027, 0.0, -1.229], [-2.007, 10.427, -1.229], [-4.013, 0.0, 1.229], [-6.02, 3.476, 1.229], [-2.007, 3.476, 1.229], [-4.013, 6.951, 1.229], [-6.02, -3.476, 1.229], [-8.027, 0.0, 1.229], [0.0, 0.0, 1.229], [-2.007, 1.158, 2.048], [-4.013, 4.634, 2.048], [-8.027, -2.317, 2.048], [-2.007, 8.11, 2.048], [-4.013, -2.317, 2.048], [-6.02, 1.158, 2.048], [-8.027, 4.634, 2.048], [-2.007, 1.158, 4.506], [-4.013, 4.634, 4.506], [-8.027, -2.317, 4.506], [-2.007, 8.11, 4.506], [-4.013, -2.317, 4.506], [-6.02, 1.158, 4.506], [-8.027, 4.634, 4.506], [-8.027, -4.634, 5.325], [-2.007, 5.793, 5.325], [-6.02, -1.158, 5.325], [-8.027, 2.317, 5.325], [-2.007, -1.158, 5.325], [-4.013, 2.317, 5.325], [-6.02, 5.793, 5.325], [-1.962, -1.146, 7.806], [-1.984, 5.775, 7.826], [-8.038, 2.304, 7.745], [-6.089, -1.099, 7.741], [-5.978, 5.745, 7.828], [-7.977, -4.657, 7.825], [-4.015, 2.338, 7.76], [-1.98, 3.421, 8.605], [-3.972, 6.965, 8.688], [-8.159, 0.097, 8.823], [-6.038, 3.356, 8.746], [-3.965, 0.067, 8.644], [-5.953, -3.444, 8.62], [-9.97, 3.47, 8.77], [-6.036, -0.654, 10.448], [-5.56, -3.351, 11.103], [-1.993, 2.789, 11.039], [-5.08, 6.135, 11.077], [-3.1, 7.949, 11.072], [-8.856, 3.112, 11.16], [-6.49, 2.184, 11.044], [-7.969, -2.346, 11.268], [-2.547, 5.419, 11.273], [-1.466, 0.228, 11.184], [-3.918, 0.95, 11.214], [-3.475, -1.607, 12.511], [-7.55, -4.959, 12.535], [-8.582, 0.303, 12.15], [-4.456, 3.666, 12.5], [-4.535, -4.611, 13.224], [-5.583, 0.752, 13.096], [-1.508, 4.205, 13.257], [-0.441, -0.996, 13.187], [-6.503, -2.084, 13.683], [-3.542, 6.561, 13.722], [-7.489, 3.107, 13.681], [-2.513, 1.307, 13.786], [-4.028, -3.02, 15.31], [-6.016, -4.726, 15.346], [-5.507, 4.81, 15.382], [-9.024, -1.242, 15.33], [-4.515, -0.411, 15.339], [-7.038, 0.482, 15.283], [-8.522, -3.873, 15.393], [-5.022, 2.196, 15.335], [-9.517, 1.338, 15.315], [-2.018, -1.28, 15.379], [-3.024, 3.937, 15.405], [-8.014, -6.473, 15.364], [-6.519, -2.129, 17.007], [-2.515, 1.337, 17.037], [-7.521, 3.088, 17.01], [-3.525, 6.554, 17.025], [-4.505, 3.638, 17.592], [-8.537, 0.182, 17.517], [-3.51, -1.54, 17.577], [-7.551, -5.033, 17.581], [-4.522, -4.451, 18.135], [-0.499, -0.979, 18.135], [-5.538, 0.76, 18.125], [-1.505, 4.247, 18.15], [-4.02, 5.104, 19.798], [-8.034, 1.628, 19.776], [-3.025, -0.107, 19.78], [-7.025, -3.579, 19.805], [-6.039, 3.365, 19.811], [-2.0, 6.847, 19.777], [-5.026, -1.845, 19.789], [-1.002, 1.637, 19.803], [-3.527, 2.504, 19.792], [-7.526, -0.981, 19.793], [-2.514, -2.711, 19.783], [-6.523, -6.182, 19.796], [-4.515, -4.45, 21.461], [-0.504, -0.969, 21.437], [-5.546, 0.763, 21.456], [-1.507, 4.246, 21.468], [-2.52, 1.356, 21.948], [-6.525, -2.135, 22.022], [-3.52, 6.557, 21.959], [-7.528, 3.083, 22.014], [-4.545, 3.659, 22.586], [-8.524, 0.179, 22.533], [-3.53, -1.549, 22.55], [-7.502, -5.012, 22.587]]}, "structure_relaxed_in_r2scan": {"lattice_angstrom": [[-2.007, 10.427, 0.0], [-8.027, -6.951, 0.0], [-1.957, -1.475, 37.464]], "species": ["Mo", "Mo", "Mo", "Mo", "Mo", "Mo", "Mo", "Mo", "Mo", "Mo", "Mo", "Mo", "Ge", "Zr", "Zr", "Zr", "Ge", "Ge", "Ge", "Ge", "Ge", "Ge", "Zr", "Zr", "Ge", "Ge", "Ge", "Ge", "Ge", "Ge", "Ge", "Ge", "Ge", "Ge", "Ge", "Ge", "Ge", "Ge", "Ge", "Ge", "Ge", "Ge", "Ge", "Ge", "Ge", "Ge", "Ge", "Ge", "Ge", "Ge", "Ge", "Ge", "Ge", "Ge", "Ge", "Ge", "Ge", "Ge", "Ge", "Ge", "Ge", "Ge", "Ge", "Ge", "Ge", "Ge", "Ge", "Ge", "Ge", "Ge", "Ge", "Ge", "Ge", "Ge", "Ge", "Ge", "Ge", "Ge", "Ge", "Ge", "Ge", "Ge", "Ge", "Ge", "Ge", "Ge", "Ge", "Ge", "Ge", "Ge", "Ge", "Ge", "Ge", "Ge", "Ge", "Ge", "Ge", "Ge", "Ge", "Ge", "Ge", "Ge", "Ge", "Ge", "Ge", "Ge", "Ge", "Ge", "Zr", "Ge", "Ge", "Ge", "Ge", "Ge", "Ge", "Ge", "Ge", "Ge", "Ge", "Zr", "Zr", "Zr", "Zr", "Ge", "Mo", "Mo", "Mo", "Zr", "Zr", "Zr", "Zr", "Mo", "Mo", "Mo", "Mo", "Mo", "Mo", "Mo", "Mo", "Mo", "Mo", "Mo", "Mo", "Zr", "Zr", "Zr", "Zr", "Mo", "Mo", "Mo", "Mo", "Zr", "Zr", "Zr", "Zr", "Mo", "Mo", "Mo", "Mo", "Mo", "Mo", "Mo", "Mo", "Mo", "Mo", "Mo", "Mo", "Zr", "Zr", "Zr", "Zr", "Mo", "Mo", "Mo", "Mo", "Zr", "Zr", "Zr", "Zr"], "cartesian_positions_angstrom": [[-3.517, -1.883, -13.246], [-7.555, -5.287, -13.284], [-2.04, 2.493, -13.275], [-5.032, 5.997, -13.221], [-8.063, -2.755, -13.271], [-7.054, 4.202, -13.288], [-9.071, 2.533, -13.32], [-3.001, 7.71, -13.292], [-8.557, -0.149, -13.255], [-6.083, -0.97, -13.158], [-4.577, 3.312, -13.128], [-4.083, 0.754, -13.191], [-6.685, 1.606, -12.188], [-1.556, -0.09, -11.66], [-5.517, -3.595, -11.635], [-2.607, 5.041, -11.629], [-6.72, -6.433, -11.114], [-4.19, 7.521, -11.032], [-4.465, -0.828, -11.039], [-3.22, 2.182, -11.038], [-7.885, -1.4, -11.032], [-5.703, 4.527, -11.038], [-8.43, -4.162, -10.567], [-9.336, 1.171, -10.705], [-6.1, 3.558, -8.727], [-4.065, 7.014, -8.595], [-0.064, 0.002, -8.84], [-6.064, -3.531, -8.778], [-4.09, -0.046, -8.7], [-7.945, -0.092, -8.636], [-2.165, 3.62, -8.678], [-1.999, 8.105, -7.787], [-8.111, 4.645, -7.787], [-6.025, 1.214, -7.84], [-4.123, -2.322, -7.763], [-4.136, 4.682, -7.763], [-2.075, 1.187, -7.87], [-8.035, -2.375, -7.758], [-8.027, -2.317, -5.325], [-2.007, 8.11, -5.325], [-6.02, 1.158, -5.325], [-8.027, 4.634, -5.325], [-2.007, 1.158, -5.325], [-4.013, 4.634, -5.325], [-4.013, -2.317, -5.325], [-6.02, -1.158, -4.506], [-8.027, 2.317, -4.506], [-4.013, 2.317, -4.506], [-6.02, 5.793, -4.506], [-8.027, -4.634, -4.506], [-2.007, 5.793, -4.506], [-2.007, -1.158, -4.506], [-6.02, -1.158, -2.048], [-8.027, 2.317, -2.048], [-4.013, 2.317, -2.048], [-6.02, 5.793, -2.048], [-8.027, -4.634, -2.048], [-2.007, 5.793, -2.048], [-2.007, -1.158, -2.048], [-4.013, 0.0, -1.229], [-6.02, 3.476, -1.229], [-2.007, 3.476, -1.229], [-4.013, 6.951, -1.229], [-6.02, -3.476, -1.229], [-8.027, 0.0, -1.229], [-2.007, 10.427, -1.229], [-4.013, 0.0, 1.229], [-6.02, 3.476, 1.229], [-2.007, 3.476, 1.229], [-4.013, 6.951, 1.229], [-6.02, -3.476, 1.229], [-8.027, 0.0, 1.229], [0.0, 0.0, 1.229], [-2.007, 1.158, 2.048], [-4.013, 4.634, 2.048], [-8.027, -2.317, 2.048], [-2.007, 8.11, 2.048], [-4.013, -2.317, 2.048], [-6.02, 1.158, 2.048], [-8.027, 4.634, 2.048], [-2.007, 1.158, 4.506], [-4.013, 4.634, 4.506], [-8.027, -2.317, 4.506], [-2.007, 8.11, 4.506], [-4.013, -2.317, 4.506], [-6.02, 1.158, 4.506], [-8.027, 4.634, 4.506], [-8.027, -4.634, 5.325], [-2.007, 5.793, 5.325], [-6.02, -1.158, 5.325], [-8.027, 2.317, 5.325], [-2.007, -1.158, 5.325], [-4.013, 2.317, 5.325], [-6.02, 5.793, 5.325], [-1.984, -1.106, 7.776], [-1.981, 5.793, 7.83], [-8.066, 2.302, 7.757], [-6.124, -1.1, 7.742], [-5.973, 5.75, 7.857], [-7.991, -4.641, 7.816], [-4.036, 2.354, 7.754], [-1.996, 3.432, 8.59], [-3.954, 7.024, 8.652], [-8.156, 0.096, 8.865], [-6.058, 3.354, 8.748], [-3.998, 0.075, 8.593], [-5.963, -3.449, 8.615], [-10.002, 3.491, 8.757], [-6.035, -0.708, 10.452], [-5.56, -3.397, 11.086], [-1.939, 2.724, 10.995], [-5.101, 6.056, 11.107], [-3.065, 7.865, 11.022], [-8.784, 3.188, 11.15], [-6.526, 2.154, 11.027], [-7.969, -2.359, 11.238], [-2.567, 5.377, 11.247], [-1.434, 0.216, 11.075], [-3.871, 0.893, 11.133], [-3.488, -1.637, 12.592], [-7.558, -5.008, 12.63], [-8.569, 0.279, 12.217], [-4.434, 3.598, 12.542], [-4.503, -4.649, 13.249], [-5.554, 0.733, 13.022], [-1.497, 4.181, 13.221], [-0.464, -1.037, 13.102], [-6.484, -2.12, 13.651], [-3.506, 6.534, 13.699], [-7.497, 3.052, 13.692], [-2.508, 1.292, 13.748], [-4.011, -3.031, 15.297], [-6.027, -4.777, 15.351], [-5.476, 4.746, 15.374], [-9.005, -1.267, 15.305], [-4.522, -0.427, 15.303], [-7.019, 0.454, 15.257], [-8.511, -3.902, 15.366], [-5.024, 2.151, 15.308], [-9.515, 1.322, 15.301], [-2.016, -1.304, 15.323], [-3.009, 3.909, 15.366], [-8.016, -6.529, 15.336], [-6.508, -2.152, 16.98], [-2.513, 1.306, 16.996], [-7.513, 3.051, 16.989], [-3.512, 6.534, 16.984], [-4.502, 3.616, 17.58], [-8.53, 0.158, 17.528], [-3.503, -1.565, 17.56], [-7.534, -5.063, 17.576], [-4.511, -4.471, 18.1], [-0.496, -1.01, 18.104], [-5.526, 0.731, 18.098], [-1.5, 4.212, 18.119], [-4.014, 5.077, 19.777], [-8.021, 1.605, 19.765], [-3.012, -0.141, 19.764], [-7.018, -3.61, 19.787], [-6.018, 3.338, 19.791], [-2.0, 6.805, 19.755], [-5.026, -1.868, 19.776], [-0.998, 1.6, 19.765], [-3.516, 2.467, 19.775], [-7.521, -1.011, 19.758], [-2.512, -2.741, 19.758], [-6.515, -6.211, 19.772], [-4.508, -4.48, 21.443], [-0.494, -1.005, 21.435], [-5.532, 0.726, 21.459], [-1.489, 4.203, 21.471], [-2.502, 1.308, 21.942], [-6.517, -2.169, 22.015], [-3.497, 6.516, 21.944], [-7.522, 3.037, 22.0], [-4.535, 3.609, 22.583], [-8.516, 0.137, 22.483], [-3.523, -1.583, 22.55], [-7.486, -5.054, 22.577]]}}], "notes_on_the_results": {"notes": ["in 1 of its 2 cells the two crystals have mixed, so the interface isn't abrupt: the barrier there is that of the mixed layer found, and not of the contact's own crystal and face, and the interface energy includes the heat of that reaction, as far as this thin cell and short search let it go", "the search could add or remove atoms at the chemical potentials given, as if from a reservoir, and the interface energy includes what that gained; had the two crystals been their only source, with pure elements left over, the same cells would give 0.13 J/m², or less if those elements reacted in turn"]}, "run_times": ["structure search with the learned potential PET-MAD, 2 runs (168 to 179 atoms): 635 to 958 s each on 16 vCPUs (AMD EPYC, Intel Xeon).", "r²SCAN relaxation in our DFT code (168 atoms): 278 s on 16 vCPUs (AMD EPYC).", "r²SCAN single point in our DFT code (168 atoms): 485 s on 60 vCPUs (AMD EPYC).", "r²SCAN relaxation in our DFT code (179 atoms): 261 s on 60 vCPUs (AMD EPYC).", "r²SCAN single point in our DFT code (179 atoms): 177 s on 60 vCPUs (Intel Xeon)."]}